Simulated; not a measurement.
{"material": "amorphous Zr₈₁Ba₁₉ oxide", "family": "optical oxide films and glasses", "design": {"base": "Zr", "second": "Ba", "second_percent": 19, "third": null, "third_percent": 0, "fourth": null, "fourth_percent": 0}, "nominal_atomic_percent": {"Ba": 6.76, "O": 64.41, "Zr": 28.83}, "method": "One cell of this glass, which learned potentials quenched from the melt and DFT then relaxed. One cell's values scatter about the glass's. Springs kept the hot anions from pairing. So fast a quench leaves more disorder than a real glass has, and the composition may really crystallise or unmix. VASP then calculated the cells in r²SCAN+rVV10 at one k-point, without spin. A learned potential proposes how the ions follow a strain or a field, and directions in which it slides are pinned. That can leave one cell's modulus a fifth too high. The moduli are Voigt's averages, an upper bound. Neighbours are counted within 1.32 times the cation's usual distance to its three nearest anions, and their means are over the cations. The mean bond length averages each kind of bond's median. The formation energy is from the elements' crystals and molecules, with no correction. The electrons' responses are plain r²SCAN's. The spectrum is of independent electrons on a finer mesh, with the empty bands raised by HSE06's shift. Tauc's line is fitted where α is 30,000 to 200,000 per cm, and no gap is given where it ends well below the cells' lowest transitions. The index is at 633 nm, from ε∞ in a finite field, with that spectrum's dispersion.", "check_against_measurements": {"summary": "Against measurements on dense films and bulk glasses of oxides and oxynitrides, this method's mean error, and its root-mean-square error in a change, were: density 1% low and 5% (45 cases); Young's modulus 18% low and 21% (29 cases); index 1% high and 3% (34 cases); dielectric constant κ 3% low and 37% (76 cases); Tauc gap 13% low and 23% (31 cases, and 1 with no value). Over amorphous materials of all sorts, they were 1% high and 2% for 50 bond lengths, and 1% high and 13% for 53 coordination numbers. No formation energy or thermal conductivity was compared.", "properties": {"density": {"bar": "met", "least_change_taken_as_resolved": "12%"}, "Young's modulus": {"bar": "missed, with an error in a change of 21% (23% among films), against a bar of 11% and 64% for predicting no change", "least_change_taken_as_resolved": "26%"}, "refractive index": {"bar": "missed, with an error in a change of 4.1% among films, against a bar of 3.5% and 19% for predicting no change", "least_change_taken_as_resolved": "7%"}, "dielectric constant κ": {"bar": "missed, with an error in a change of 37% (45% among films), against a bar of 15% and 90% for predicting no change", "least_change_taken_as_resolved": "57%"}, "Tauc gap": {"bar": "missed, with an error in a change of 23%, against a bar of 9% and 39% for predicting no change", "least_change_taken_as_resolved": "26%"}, "mean bond length": {"bar": "missed, with an error in a change of 2.7% among films, against a bar of 2% and 22% for predicting no change", "least_change_taken_as_resolved": "4%"}, "mean coordination number": {"bar": "missed, with an error in a change of 13% (15% among films), against a bar of 10% and 69% for predicting no change", "least_change_taken_as_resolved": "17%"}}}, "known_limit": "In the comparison with measurements, five of nine films with much La or Zr had a calculated κ of 1.6 to 1.8 times the measured one, though two of LaLuO₃ had a third too little. So a rise in κ that comes from adding either may not be real.", "atoms_in_the_cell": {"Ba": 7, "O": 65, "Zr": 29}, "density_g_per_cm3": 5.534, "youngs_modulus_gpa": 111.388, "mean_coordination": 6.639, "mean_bond_length_angstrom": 2.284, "formation_energy_ev_per_atom": -3.624, "static_dielectric_constant": 23.381, "refractive_index": 2.112, "tauc_gap_ev": 5.118, "bulk_modulus_gpa": 105.393, "shear_modulus_gpa": 42.07, "electronic_dielectric_constant": 4.315, "hse06_gap_between_levels_at_gamma_ev": 4.937, "failures": [], "structure_from_the_learned_potential": {"cubic_cell_side_angstrom": 11.195, "positions_angstrom": {"Ba": [[2.877, 0.769, 6.275], [0.687, 8.05, 8.417], [0.996, 7.603, 1.273], [4.366, 6.027, 2.174], [6.352, 9.578, 5.694], [8.026, 4.868, 3.244], [9.837, 10.382, 6.568]], "O": [[1.991, 9.8, 1.832], [2.196, 5.561, 5.28], [9.458, 6.748, 1.551], [9.483, 7.127, 4.606], [7.346, 0.584, 7.198], [0.588, 3.712, 8.687], [8.812, 2.755, 8.916], [5.957, 3.708, 2.093], [7.822, 7.503, 10.483], [8.764, 5.65, 8.734], [10.332, 4.199, 11.19], [3.889, 5.479, 7.183], [6.894, 7.29, 2.247], [10.158, 1.69, 6.792], [6.591, 1.173, 2.568], [8.162, 10.0, 3.927], [3.952, 9.436, 5.292], [0.581, 0.23, 8.497], [2.997, 2.852, 7.783], [7.249, 6.771, 6.422], [1.415, 3.452, 0.585], [6.079, 5.885, 8.535], [1.315, 8.139, 5.786], [1.213, 0.964, 1.237], [7.764, 4.237, 6.763], [5.512, 1.176, 5.116], [11.044, 6.527, 10.327], [10.338, 0.55, 4.297], [2.913, 7.774, 3.532], [4.998, 6.608, 4.992], [7.538, 4.515, 10.939], [0.001, 5.949, 6.722], [2.016, 5.804, 8.696], [8.159, 9.466, 1.209], [11.055, 9.742, 10.955], [5.99, 3.862, 4.828], [6.406, 9.242, 8.3], [0.878, 5.644, 3.143], [10.569, 1.28, 10.622], [3.924, 0.794, 2.452], [2.578, 9.684, 9.906], [1.004, 3.218, 5.695], [8.293, 2.155, 4.603], [4.77, 0.243, 8.618], [0.255, 2.785, 3.14], [2.668, 1.5, 10.248], [6.443, 2.277, 9.693], [3.367, 2.888, 4.781], [5.097, 9.46, 2.049], [4.871, 1.796, 0.297], [8.717, 10.573, 9.277], [1.885, 10.928, 4.182], [10.712, 9.049, 2.921], [5.818, 10.134, 10.724], [3.746, 8.039, 7.858], [3.315, 3.594, 2.413], [5.685, 3.226, 7.553], [9.926, 0.463, 1.78], [2.686, 5.996, 11.097], [9.784, 4.51, 5.058], [9.238, 7.959, 7.544], [8.746, 2.764, 1.755], [7.496, 0.727, 0.143], [4.372, 4.198, 9.987], [4.927, 7.656, 10.482]], "Zr": [[4.938, 2.533, 3.61], [8.501, 0.662, 3.214], [4.425, 9.372, 9.222], [2.912, 2.113, 1.023], [7.285, 4.037, 8.853], [9.202, 5.896, 10.907], [4.331, 2.356, 9.197], [3.343, 7.492, 5.705], [9.311, 10.687, 11.166], [4.011, 6.055, 9.341], [3.348, 9.712, 3.288], [1.267, 11.133, 10.356], [6.858, 2.233, 6.137], [1.83, 3.949, 3.862], [7.502, 7.539, 8.437], [8.885, 8.239, 2.893], [6.983, 2.76, 0.645], [0.497, 10.859, 2.795], [10.751, 2.532, 1.133], [9.161, 5.821, 6.582], [10.382, 2.569, 5.036], [6.502, 8.329, 0.61], [10.624, 2.098, 8.682], [1.079, 4.9, 10.36], [5.747, 5.284, 6.356], [6.892, 0.239, 9.177], [1.99, 4.453, 7.113], [0.367, 6.685, 4.822], [5.539, 0.098, 1.257]]}}, "structure_relaxed_by_dft": {"cubic_cell_side_angstrom": 11.172, "positions_angstrom": {"Ba": [[2.865, 0.753, 6.269], [0.66, 8.051, 8.42], [1.022, 7.573, 1.215], [4.364, 6.032, 2.247], [6.347, 9.552, 5.682], [8.047, 4.832, 3.182], [9.866, 10.32, 6.472]], "O": [[2.013, 9.773, 1.803], [2.179, 5.639, 5.247], [9.463, 6.754, 1.529], [9.449, 7.073, 4.602], [7.324, 0.58, 7.166], [0.562, 3.702, 8.619], [8.779, 2.722, 8.841], [5.924, 3.697, 2.084], [7.816, 7.506, 10.469], [8.747, 5.658, 8.711], [10.299, 4.173, 11.153], [3.877, 5.491, 7.142], [6.909, 7.259, 2.283], [10.19, 1.636, 6.757], [6.57, 1.166, 2.568], [8.186, 9.956, 3.939], [3.95, 9.442, 5.3], [0.601, 0.187, 8.486], [2.978, 2.847, 7.766], [7.223, 6.8, 6.404], [1.41, 3.425, 0.549], [6.062, 5.886, 8.518], [1.342, 8.251, 5.878], [1.212, 0.952, 1.248], [7.714, 4.262, 6.752], [5.468, 1.202, 5.115], [11.02, 6.503, 10.292], [10.335, 0.538, 4.245], [2.777, 7.776, 3.592], [4.98, 6.634, 4.968], [7.53, 4.498, 10.926], [0.007, 6.01, 6.594], [2.0, 5.797, 8.658], [8.145, 9.445, 1.245], [11.036, 9.696, 11.001], [6.001, 3.877, 4.8], [6.403, 9.244, 8.3], [0.841, 5.685, 3.112], [10.545, 1.246, 10.588], [3.906, 0.783, 2.469], [2.566, 9.629, 9.91], [0.98, 3.259, 5.654], [8.272, 2.091, 4.599], [4.752, 0.23, 8.624], [0.226, 2.83, 3.108], [2.652, 1.482, 10.231], [6.427, 2.271, 9.677], [3.359, 3.002, 4.824], [5.086, 9.411, 2.086], [4.856, 1.764, 0.295], [8.721, 10.538, 9.231], [1.872, 10.919, 4.161], [10.801, 8.886, 3.102], [5.813, 10.086, 10.736], [3.76, 8.017, 7.868], [3.28, 3.59, 2.416], [5.665, 3.219, 7.541], [9.924, 0.411, 1.761], [2.673, 5.972, 11.057], [9.677, 4.428, 5.065], [9.229, 7.968, 7.512], [8.72, 2.699, 1.747], [7.485, 0.703, 0.137], [4.376, 4.179, 9.971], [4.918, 7.618, 10.502]], "Zr": [[4.895, 2.564, 3.625], [8.48, 0.641, 3.178], [4.424, 9.348, 9.242], [2.904, 2.103, 1.034], [7.259, 4.037, 8.829], [9.177, 5.885, 10.862], [4.316, 2.342, 9.176], [3.337, 7.491, 5.769], [9.284, 10.643, 11.131], [3.998, 6.042, 9.332], [3.338, 9.69, 3.305], [1.273, 11.095, 10.354], [6.847, 2.248, 6.12], [1.787, 4.009, 3.846], [7.509, 7.527, 8.413], [8.879, 8.191, 2.906], [6.945, 2.733, 0.634], [0.494, 10.769, 2.773], [10.729, 2.508, 1.121], [9.165, 5.84, 6.505], [10.357, 2.543, 5.002], [6.489, 8.294, 0.631], [10.597, 2.065, 8.647], [1.059, 4.866, 10.306], [5.747, 5.295, 6.332], [6.894, 0.227, 9.131], [1.989, 4.454, 7.065], [0.432, 6.884, 4.723], [5.516, 0.083, 1.28]]}}, "run_times": ["melt and quench on the learned potential PET-MAD-S 1.6 (with VASP's single points, to correct its pressure), 6 runs (99 to 101 atoms): 7,111 to 7,963 s each on 4 vCPUs (AMD EPYC).", "r²SCAN+rVV10 relaxation in VASP, 6 runs (99 to 101 atoms): 532 to 813 s each on 16 vCPUs (AMD EPYC, Intel Xeon).", "r²SCAN response to a field in VASP, 4 runs (99 to 101 atoms): 1,458 to 3,001 s each on 16 vCPUs (AMD EPYC, Intel Xeon).", "r²SCAN+rVV10 force constants in VASP, 4 runs (99 to 101 atoms): 528 to 794 s each on 16 vCPUs (AMD EPYC, Intel Xeon).", "r²SCAN+rVV10 elastic constants in VASP, 5 runs (99 to 101 atoms): 745 to 1,268 s each on 16 vCPUs (AMD EPYC, Intel Xeon).", "HSE06 levels in VASP, 4 runs (99 to 101 atoms): 274 to 446 s each on 16 vCPUs (AMD EPYC).", "r²SCAN optical spectrum in VASP, 4 runs (99 to 101 atoms): 796 to 1,240 s each on 16 vCPUs (AMD EPYC, Intel Xeon).", "r²SCAN+rVV10 elastic constants in VASP, with no result: 1,467 s on 16 vCPUs (AMD EPYC)."]}